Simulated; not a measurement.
{"formula": "NiRuIr2", "space_group": "Pmmm", "property": "orbital make-up of the electronic states", "method": {"name": "r²SCAN, with Löwdin's projections of the states", "program": "our DFT code", "known_error": "In our tests on 61 crystals, our DFT code and VASP agreed within 0.05 eV on a centre and 1 point on a share nine times in ten, but another choice of orbitals often changes a share by 10 to 60% of itself, and typically moves a centre by 0.1 eV, or by 0.3 for an early metal's d and 0.7 for a metal's p."}, "notes": ["Our DFT code projects the states on free atoms' orbitals, made orthogonal by Löwdin's method, and our own script averages over energy, so counts and shares are approximate.", "A shell's centre is the mean energy of the middle 80% of its filled states, over all its element's atoms, and its marks are the means around their 10% and 90% points. Its count includes its share of the bonds, so a formally empty shell has one too.", "Energies are from the Fermi level, and states are counted down to −12 eV. A shell may have gaps between its marks, so its centre is a mean and needn't be a level. Weight in a distant band can pull a mark far out, and the centre too.", "Densities of states are of both spins, and are converged to about 5%, except beside narrow peaks and in dips. Those at the Fermi level are averaged over about 0.1 eV, so beside a steep edge they take in its tail.", "The rest of the states lies in shells that aren't named, such as most elements' outer s, or in no orbital, as between the atoms. Most metals' empty p shells aren't projected on, so their neighbours' counts and shares take in part of that weight.", "These states are calculated without spin–orbit coupling, which would split Ir 5d."], "caution": "The crystal's structure or ground state is in some doubt; see the notes after the results.", "structure": {"cell": {"a": 2.685, "b": 3.714, "c": 5.289}, "sites": [["Ni", "1a", 0, 0, 0], ["Ru", "1c", 0, 0, 0.5], ["Ir", "2t", 0.5, 0.5, 0.2443]], "relaxed_in": "r²SCAN", "starting_structure": "a calculated one from the Alexandria database"}, "values": {"filled_shells": {"Ni 3d": {"electrons_per_atom": 8.8, "centre_eV": -1.99, "lower_mark_eV": -4.3, "upper_mark_eV": -0.5}, "Ru 4d": {"electrons_per_atom": 7.2, "centre_eV": -3.47, "lower_mark_eV": -6.3, "upper_mark_eV": -0.8}, "Ir 5d": {"electrons_per_atom": 7.9, "centre_eV": -3.77, "lower_mark_eV": -6.3, "upper_mark_eV": -0.8}}, "states_at_the_fermi_level_per_eV_per_atom": 0.99, "mean_states_per_eV_per_atom_in_ranges_from_the_fermi_level": {"−1.5 to 0 eV": 1.32, "−0.3 to 0 eV": 1.13, "0 to 0.3 eV": 0.98, "0 to 1.5 eV": 1.02}, "shares_at_the_fermi_level_percent": {"Ir 5d": 43, "Ni 3d": 29, "Ru 4d": 23, "the rest": 6}, "states_at_the_fermi_level_per_eV_per_atom_of_its_element": {"Ni 3d": 1.13, "Ru 4d": 0.9, "Ir 5d": 0.85}}, "ground_state": {"method": "r²SCAN", "program": "our DFT code", "energy_above_hull_meV_per_atom": 33, "magnetic_order": "antiferromagnetic", "kind_of_order_is_decided_in_this_method": false}, "notes_on_the_results": {"notes": ["Within 1.5 eV of the Fermi level the density of states, per eV and atom and averaged over about 0.1 eV, is highest (1.59) at −1.45 eV. Within 1.5 eV of the Fermi level it is lowest (0.69) at the upper end of that range.", "The remaining notes are on the crystal's structure and ground state.", "The magnetic order is undecided, since the lowest states are too close to rank with confidence. DFT often gives a metal weak moments that the real one lacks, so this one's may not be real.", "The moments vanish in a run with spin–orbit coupling, so the magnetic order that is given may exist only without it."]}, "run_times": {"this_property": ["Our DFT code, r²SCAN single point with density of states (8 atoms, 468 k-points, 2,904-point k-mesh for the density of states, spin-polarised): 42 s on 16 vCPUs (AMD EPYC)."]}}